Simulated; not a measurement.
{"formula": "LiScBr4", "space_group": "P2/m", "property": "refractive index and optical absorption", "method": {"name": "r²SCAN+rVV10 by independent particles, moved to HSE06's gap, without excitons, local fields, phonons or spin–orbit coupling", "program": "dft", "known_error": "In our tests on 54 crystals with direct gaps over 1.2 eV, it missed the refractive index measured below the gap by 3% on average, while Abbe numbers were about a quarter too high, and absorption near the edge was often only half the measured."}, "notes": ["Local fields would lower the index and the absorption most for light polarised perpendicular to its layers. In our tests on four layered semiconductors, that index less the one within the layers was 0.2 to 0.6 too high, so a large birefringence may be half the real one, and a small one many times too small or of the wrong sign.", "The onsets share the error of HSE06's gap. In our tests on 150 semiconductors to which it gave 1 to 4 eV, HSE06 missed the measured gap by 0.3 eV on average, and was up to about 1 eV too narrow in ionic ones.", "Coordinates of k are in the reciprocal axes of the conventional cell.", "The remaining notes are on the crystal's structure and ground state.", "The gap of a halide in r²SCAN+rVV10 is typically 25 to 35% too narrow, by our tests."], "caution": "Some of these results are doubtful; see the notes after them.", "structure": {"cell": {"a": 6.649, "b": 3.854, "c": 6.211, "beta": 90.72}, "sites": [["Li", "1a", 0, 0, 0], ["Sc", "1e", 0.5, 0.5, 0], ["Br", "2m", 0.3379, 0, 0.7522], ["Br", "2n", 0.1794, 0.5, 0.2357]], "relaxed_in": "r²SCAN+rVV10", "starting_structure": "a calculated one from the Alexandria database"}, "values": {"refractive_index_at_long_wavelengths": 1.95, "electronic_permittivity": 3.81, "refractive_index_at_589_nm": 2.01, "refractive_index_at_589_nm_by_polarisation": {"at 30° from c": 1.96, "along b": 2.01, "at 29° from a": 2.07}, "birefringence_at_long_wavelengths": 0.09, "birefringence_at_589_nm": 0.108, "abbe_number": 21, "onset_of_direct_absorption_at_1_per_μm_eV": 3.67, "onset_above_band_gap_eV": 0.07, "onset_of_direct_absorption_at_10_per_μm_eV": 4.54, "direct_absorption_at_589_nm_per_μm": 0, "efficiency_of_an_ideal_solar_cell_0.5_μm_thick_by_direct_absorption_percent": 0.6}, "ground_state": {"method": "r²SCAN+rVV10", "program": "dft", "energy_above_hull_meV_per_atom": 12, "magnetic_order": "none"}, "notes_on_the_results": {"notes": ["Every transition is moved up by 0.90 eV, which makes the least direct gap 3.63 eV, as in HSE06. The band gap in HSE06 is 3.60 eV, and without phonons nothing is absorbed between the two.", "The transition across r²SCAN+rVV10's least direct gap, at the zone-boundary point k = (0.5, 0, 0), is weak: its Kane energy 2|p|²/m is 0.07 eV, as a mean over polarisations. The first transition at that point whose mean Kane energy is 1 eV or more lies 1.37 eV higher.", "Some polarisation reaches 1 per μm at 3.64 eV, and at 4.53 eV all of them do, a spread of 0.89 eV. The first polarisation lies along b and the last along b, 0° apart.", "Up to 11 eV, the mean ε₂, smoothed by 0.1 eV, has peaks of 4.3 at 4.8 eV, 3.0 at 6.2 eV and 4.7 at 7.0 eV.", "Spin–orbit coupling, which is left out, narrows the least direct gap by 0.17 eV, and may move the onsets by as much."]}, "run_times": {"this_property": ["HSE06 single point with band energies (6 atoms, 72 k-points, bands at 3 k-points): 8 s on 16 vCPUs (AMD EPYC).", "r²SCAN+rVV10 single point with independent-particle optics (6 atoms, 108 k-points, 56 bands, k·p interpolation between the k-points): 25 s on 4 vCPUs (AMD EPYC).", "r²SCAN+rVV10 single point with independent-particle optics (6 atoms, 108 k-points, 1 k-point for the optics, 19 empty bands): 11 s on 4 vCPUs (AMD EPYC).", "Together these used 4.5 vCPU-minutes."]}}